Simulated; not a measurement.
{"step": "Ru(tmm)(CO)3* → Ru(CH2C(CH)CH2)(CO)3* + H*", "covered_by": "CO*, 12 in the cell, or 7.5 a nm²", "abbreviations": {"tmm": "trimethylenemethane, C4H6"}, "face": "Ru(0001)", "about": "Part of a network of reactions for the thermal atomic layer deposition of Ru on itself. The slab was cut from the crystal at rev-vdW-DF2's lattice (a = 2.711, c = 4.276 Å), and is 6.4 Å thick, with its lowest 50% of atoms held. In rev-vdW-DF2's tests of this slab with Cl, CO and an adatom, a finer k-mesh than the energies' moved an energy of adsorption by up to 0.01 eV (0.5%), a wider cell (where the site was the same) by 0.01 eV (0.6%), and more held layers by 0.07 eV (3.3%), where the percentages are of those energies' mean size.", "method": "Plane-wave PAW DFT in our DFT code. rev-vdW-DF2 made the structures and vibrations, from starts that learned potentials proposed, and r²SCAN+rVV10, optB88-vdW and RPBE are single points on those structures. optB88-vdW is close kin to rev-vdW-DF2, so their agreement shows little. RPBE has no dispersion, so it binds large fragments too weakly, to the slab and to each other. A star marks what is adsorbed. Energies are electronic, with no zero-point energy unless they say so. PET-MAD ran with D3 dispersion. The slab is Ru100, with its lowest 50 atoms held, in a cell of 1.59 nm² by 25 Å, with a dipole correction. Its k-mesh is 2×2 shifted for structures and 3×3 shifted for energies, which are extrapolated from a Gaussian smearing of 0.2 eV. Each energy had a search for lower electronic states. rev-vdW-DF2's also tested for a magnet, and the other methods have spin only where it found one. In a bond or a structure the slab's atoms are marked (s) and the layer's (l), and z is from the slab's highest atom under the layer alone. Atoms count as bonded within 1.22 times the sum of their covalent radii plus 0.1 Å, and hollows of different stacking aren't told apart. Wavenumbers are with the slab held still, so by the reduced mass the stretch of a bond to one of its atoms is too low, by up to about half where that atom is much the lighter. The layer is held still too, so the stretch of a heavy atom's bond to one of its light atoms can be several times too low. The layer's copies are spectators, and whatever the equation names is added to them. Every structure has that same count, which stay whole on the slab but are arranged anew, and its energy is taken against the layer alone, as its own search arranged it, which needn't be the lowest way. What is added can squeeze the spectators into the rest of a small cell, which can cost more than on a wide face at this coverage. Only a metal atom that is added, bare or in a complex, may bond to spectators, and not if one of its ligands is their like. Any other bond to one counts as another species, and so as another step. Whether such a layer would form, or last at a process's temperature, isn't tested here. Each reactant and product is at its lowest found, in a cell of its own with the whole layer. But Ru(tmm)(CO)3* was sought by landing the free molecule, so a lower form may lie behind a barrier. A path may pass through such a form, and the values still count from the given one.", "the_layer_alone_in_rev-vdW-DF2": {"copies_by_their_bonds": {"C to 1 Ru": 9, "C to 3 Ru": 3}}, "search": "The learned potential PET-MAD began 18 scans and 40 guesses with the bonds half made, tried tops in 112 further arrangements of the spectators, and refined the lowest. DFT tried 3 of its lowest paths, and a lower one may exist. Moves between sites, of the spectators too, are taken to be faster than the step.", "known_errors": ["Against 15 barriers of small molecules on Ru, Rh, Ir and NiAl, derived from measurements (three are those of functionals that match molecular beams, one of them RPBE), the mean absolute error was 0.41 eV (46% of the mean size) in rev-vdW-DF2, 0.50 (55%) in r²SCAN+rVV10, 0.35 (39%) in optB88-vdW and 0.16 (18%) in RPBE. On average rev-vdW-DF2 put the 7 from the gas 0.56 eV (77%) too low, the 5 splittings on the surface 0.29 eV (31%) too low and the 3 recombinations 0.28 eV (22%) too high. In rev-vdW-DF2, 29 differences between them of over 0.2 eV (0.87 on average) were 58% off, and 86% had the right sign. So rev-vdW-DF2 missed our pass mark (0.2 eV and 25%, with differences under 50% off and 85% right in sign). RPBE met it. Trends between faces are barely tested. No measured case had a halogen, a precursor or a large ligand, or was on Mo or a silicide.", "In all 26 whole reactions that were checked against tabulated enthalpies (of metal halides, carbonyls and RuO₄), all four methods put the way from the gaseous precursor to the film too far uphill, by a mean 1.6 to 1.9 eV a molecule (47% to 57% of the mean size). Their spread doesn't show this error, and how it's shared among the steps is unknown.", "That check is of clean faces. Among spectators only two values were checked, water's binding among O on Ru and CO's barrier to burning among O on Rh (with 0.44 of a layer, against the measured 0.5), and the mean absolute error was 0.18 eV (20% of the mean size) in rev-vdW-DF2, 0.33 (37%) in r²SCAN+rVV10, 0.18 (21%) in optB88-vdW and 0.27 (30%) in RPBE. These are too few for a pass.", "A lower arrangement may exist. A fragment that is no step's reactant has seldom had such a start.", "Of 161 random states and tops on covered faces, a search twice as long from another seed found one lower by over 0.1 eV for 29 (18%), by 1.12 eV at most, and only a higher one for 25. It found one for 1 of the 2 that had none.", "In 14 random cases with no spin in the narrower cells, VASP's r²SCAN+rVV10 gave the saddles' heights over their two ends within 0.008 eV of this program's on average (1.0% of their mean size), and 0.04 eV at worst."], "outcome": "The top is a saddle that was converged on DFT's forces, with a negative curvature along its mode. DFT relaxations from its two sides gave the structures before and after it. Those could stop at 0.05 eV/Å, so either may be a shelf and no true minimum.", "top_above_the_reactants_eV": {"covered": {"rev-vdW-DF2": 0.42, "r²SCAN+rVV10": 0.45, "optB88-vdW": 0.49, "RPBE": 0.5, "range": "0.08 eV, 17% of their mean size (0.07 eV without RPBE)"}, "clean": {"rev-vdW-DF2": 0.36, "r²SCAN+rVV10": 0.38, "optB88-vdW": 0.49, "RPBE": 0.59}}, "top_above_the_free_molecule_eV": {"covered": {"rev-vdW-DF2": -2.29, "r²SCAN+rVV10": -2.76, "optB88-vdW": -1.84, "RPBE": 1.89, "range": "4.65 eV, 212% of their mean size (0.92 eV without RPBE)", "signs": "differ, but only by RPBE's"}, "clean": {"rev-vdW-DF2": -3.04, "r²SCAN+rVV10": -3.62, "optB88-vdW": -2.73, "RPBE": -0.48}}, "rise_of_the_top_from_the_clean_face_eV": {"rev-vdW-DF2": 0.74, "r²SCAN+rVV10": 0.85, "optB88-vdW": 0.89, "RPBE": 2.37, "range": "1.63 eV, 134% of their mean size (0.15 eV without RPBE)", "signs": "agree"}, "entrance": "PET-MAD pressed the molecule through the layer onto the slab and lifted it off in several ways, and DFT relaxed only the highest point of the lowest one or two, with the height of its centre held and springs that keep its bonds from stretching far, which can raise it. A point whose layer then moved by over 0.8 Å is passed over, so the easiest way in may be lower. It lay 5.5 Å from the slab, and at -0.13 eV against the free molecule in rev-vdW-DF2. So no clear barrier over the gas was seen, but the potential may hide one further in. The layer moved by up to 0.3 Å in that relaxation, so a point further in may lie higher.", "rates": {"about": "By transition-state theory, at kT/h over the highest in free energy of the top and the two sides, with no tunnelling, diffusion or count of equivalent paths. Where two fragments meet, a constant is per site, and is to be multiplied by both coverages. The adsorbate's atoms vibrate harmonically on a rigid slab, with imaginary modes and those under 50 cm⁻¹ raised to that, which understates the entropy of what is loosely bound. They leave out the layer's own vibrations and the entropy of its arrangements. The products apart have no energy here, so no rise to them is counted.", "°C": [200, 300, 400], "forward": {"rev-vdW-DF2_zero_point_change_to_the_top_eV": -0.14, "rev-vdW-DF2_prefactor_over_the_top_at_300_°C_per_s": "9.1e+12", "log10_rate_constant_per_s": {"rev-vdW-DF2": [9.9, 10.5, 10.9], "r²SCAN+rVV10": [9.6, 10.3, 10.7], "optB88-vdW": [9.2, 9.9, 10.4], "RPBE": [9.1, 9.8, 10.4], "range": [0.8, 0.7, 0.5], "range_without_RPBE": [0.7, 0.6, 0.5]}}, "from_the_gas": {"about": "Of an ideal gas that is trapped at every collision, and then either leaves or takes this step, on 15 sites a nm². It assumes a free way to where the path begins, which may be a ready hole in the layer, so the real chance may be orders of magnitude lower.", "collisions_per_site_and_s_at_10_Pa": [5200.0, 4700.0, 4400.0], "log10_chance_per_collision_if_the_way_in_is_free": {"rev-vdW-DF2": [0.0, 0.0, 0.0], "r²SCAN+rVV10": [0.0, 0.0, 0.0], "optB88-vdW": [0.0, 0.0, 0.0], "RPBE": [-25.3, -22.0, -19.6], "range": [25.3, 22.0, 19.6], "range_without_RPBE": [0.0, 0.0, 0.0]}}}, "in_rev-vdW-DF2": {"apart": {"Ru(tmm)(CO)3*": "Ru to 3 Ru; C to 2 Ru; H to 1 Ru; C to 1 Ru; C to 3 Ru; O to 1 Ru", "H*": "H to 3 Ru"}, "along_the_path": {"before": {"eV_against_the_top_on_the_structures_mesh": -0.42, "parting_C2–H4_Å": 1.15, "bonded": "Ru to 3 Ru; C to 2 Ru; H to 1 Ru; C to 1 Ru; C to 3 Ru; O to 1 Ru"}, "top": {"eV_against_the_top_on_the_structures_mesh": 0.0, "parting_C2–H4_Å": 1.64, "bonded": "Ru to 4 Ru; C to 2 Ru; H to 1 Ru; C to 1 Ru; C to 3 Ru; O to 1 Ru"}, "after": {"eV_against_the_top_on_the_structures_mesh": -0.59, "parting_C2–H4_Å": 2.98, "bonded": "Ru to 3 Ru; C to 3 Ru (×2); H to 3 Ru; C to 1 Ru; O to 1 Ru"}}, "at_the_top": {"bonds_to_the_slab_Å": {"Ru1–Ru(s)": [2.65, 2.7, 3.12, 3.15], "C2–Ru(s)": [2.11, 2.15], "H4–Ru(s)": [1.65], "C14–Ru(s)": [2.02], "C16–Ru(s)": [2.09, 2.13, 2.27], "O17–Ru(s)": [2.18]}, "own_bonds_Å": {"Ru1–C5": 2.17, "C2–C5": 1.5, "Ru1–C6": 2.26, "C5–C6": 1.42, "Ru1–C9": 2.21, "C5–C9": 1.44, "Ru1–C12": 1.91, "C12–O13": 1.15, "Ru1–C14": 2.06, "C14–O15": 1.2, "Ru1–C16": 2.14, "C16–O17": 1.25}, "bader_charge_e": -0.72, "bader_charges_e": {"Ru1": 0.65, "C2": -0.3, "C5": -0.05, "C6": -0.1, "C9": -0.11, "C12": 1.01, "O13": -1.06, "C14": 0.67, "O15": -1.09, "C16": 0.4, "O17": -1.03}, "work_function_eV": {"the_layer_alone": 6.45, "with_it": 6.08}, "wavenumbers_cm-1": "806i 60 69 86 95 119 135 164 187 214 219 256 308 335 347 362 383 397 410 415 427 449 467 471 485 500 527 582 625 780 800 824 852 934 950 971 995 1141 1274 1311 1400 1434 1450 1656 1906 2042 2699 3052 3059 3139 3170", "to_the_nearest_spectators_Å": ["H10–O(l) 2.38", "H4–C(l) 2.62", "H3–C(l) 2.82"], "structure_Å": "Ru1 0.00 0.00 2.15; C2 1.61 -2.54 1.59; H3 2.51 -3.11 1.96; H4 0.46 -3.70 1.61; C5 1.06 -1.80 2.77; C6 -0.28 -1.96 3.25; H7 -0.49 -1.72 4.29; H8 -0.95 -2.67 2.78; C9 1.72 -0.67 3.37; H10 2.68 -0.33 3.00; H11 1.54 -0.47 4.42; C12 -0.76 0.83 3.70; O13 -1.20 1.33 4.63; C14 0.99 1.77 1.79; O15 1.52 2.72 2.30; C16 -1.96 -0.45 1.42; O17 -2.93 -1.01 1.98; Ru(s) -0.73 -1.20 -0.15; Ru(s) -2.06 1.14 0.07; Ru(s) 1.94 -1.18 0.01; Ru(s) 0.64 1.22 -0.11; Ru(s) 0.59 -3.52 -0.03; Ru(s) -3.43 -1.20 -0.13; O(l) 4.87 -1.29 2.98; C(l) 2.02 -5.79 1.86; C(l) 4.93 -4.47 1.51"}}, "notes": ["In RPBE the reactant lies above the free molecule at this structure, so barriers and rates from that state mean little there."], "doubts": ["Some of these results are doubtful; see the notes after them."], "notes_on_the_results": {"doubts": ["In rev-vdW-DF2 1 of 5 starts of Ru(tmm)(CO)3* on the clean face didn't stay as they were. The lowest of those became Ru(tmm)(CO)2* + CO*, 0.20 eV below the given state, which may be short-lived."]}, "run_times": ["a search for a fragment's layers with the learned potential PET-MAD (162 atoms): 6,387 s on 16 vCPUs (Intel Xeon).", "anneals by molecular dynamics, and relaxations with a learned potential, and not DFT (124 atoms): 108 s on one shared H100.", "relaxations with a learned potential, and not DFT (124 atoms): 2 s on one shared H100.", "rev-vdW-DF2 relaxation of a slab in our DFT code, 4 runs (124 atoms): 232 to 694 s each on 16 vCPUs (AMD EPYC).", "rev-vdW-DF2 single point on a slab in our DFT code, with a search for lower electronic states, 3 runs (124 to 141 atoms): 62 to 3,045 s each on 16 vCPUs (AMD EPYC, Intel Xeon).", "a search for a fragment's poses with the learned potential PET-MAD (117 atoms): 906 s on 16 vCPUs (AMD EPYC).", "a search for a step's saddles with the learned potential PET-MAD, 2 runs (117 to 141 atoms): 574 to 1,874 s each on 16 vCPUs (AMD EPYC).", "a search for a fragment's poses among spectators with the learned potential PET-MAD (141 atoms): 1,887 s on 16 vCPUs (AMD EPYC).", "rev-vdW-DF2 search for a saddle and its ends in our DFT code, with the learned potential PET-MAD choosing the steps (141 atoms): 2,280 s on 16 vCPUs (AMD EPYC).", "r²SCAN+rVV10 single point on a slab in our DFT code, with a search for lower electronic states, 2 runs (124 to 141 atoms): 342 to 410 s each on 16 vCPUs (AMD EPYC).", "optB88-vdW single point on a slab in our DFT code, with a search for lower electronic states, 2 runs (124 to 141 atoms): 107 to 206 s each on 16 vCPUs (AMD EPYC, Intel Xeon).", "RPBE single point on a slab in our DFT code, with a search for lower electronic states, 2 runs (124 to 141 atoms): 217 to 328 s each on 16 vCPUs (Intel Xeon).", "rev-vdW-DF2 force constants of an adsorbate by finite differences in our DFT code, 3 runs (141 atoms): 1,329 to 5,822 s each on 16 vCPUs (AMD EPYC, Intel Xeon)."]}